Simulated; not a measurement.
{"formula": "CuMn2Fe3(PO4)6", "space_group": "P1", "property": "band gap", "method": {"name": "HSE06, without phonons or spin–orbit coupling", "program": "dft", "known_error": "In our tests on 44 magnetic insulators of 3d metals, HSE06 missed the measured gap, mostly an edge of absorption, by 0.7 eV on average, and was usually too wide."}, "notes": ["The least direct gap is taken within one spin.", "HSE06's band edges were sought on its k-mesh, at points where the ground state's bands lie at or near their edges, and where its own levels pointed to a narrower gap. So a place that symmetry doesn't fix is usually taken from those bands, and is only rough.", "HSE06 can hold up moments and open a false gap in a compound that is really a metal, as many with one d electron or a mixed valence are.", "Coordinates of k are in the reciprocal axes of the conventional cell.", "The remaining notes are on the crystal's structure and ground state.", "r²SCAN binds monovalent Cu in oxides too weakly against divalent Cu and the metal, by about 0.1 eV for each Cu atom in our test against measurement. So it makes Cu₂O unstable against CuO and Cu, though the real one is stable.", "r²SCAN+U can choose the wrong magnetic order, or give one to a crystal that really has none.", "With a U, an order of the d orbitals can distort a crystal far more than it really does."], "caution": "The crystal's structure or ground state is in some doubt; see the notes after the results.", "values": {"band_gap_eV": 1.53, "gap_type": "indirect, but nearly direct", "valence_top_at": "near k = (0.27, −0.52, 0.16)", "conduction_bottom_at": "zone-boundary point k = (0, 0.5, 0)", "least_direct_gap_eV": 1.55, "least_direct_gap_at": "zone-boundary point k = (0.5, −0.5, 0)", "sizes_of_the_largest_moments_within_atomic_spheres_μB": {"Fe": 4.0, "Mn": 3.47, "Cu": 1.15, "O": 0.16}}, "structure": {"cell": {"a": 8.196, "b": 8.207, "c": 8.537, "alpha": 93.37, "beta": 117.77, "gamma": 116.98}, "sites": [["Cu", "1a", 0, 0, 0], ["Mn", "1a", 0.3002, 0.3636, 0.6624], ["Mn", "1a", 0.3004, 0.8662, 0.1602], ["Fe", "1a", 0.0024, 0.5059, 0.4999], ["Fe", "1a", 0.6003, 0.7272, 0.3233], ["Fe", "1a", 0.601, 0.2245, 0.8262], ["P", "1a", 0.0892, 0.9261, 0.6977], ["P", "1a", 0.0965, 0.4074, 0.9131], ["P", "1a", 0.5041, 0.3191, 0.4124], ["P", "1a", 0.5141, 0.8048, 0.632], ["P", "1a", 0.7775, 0.1086, 0.1958], ["P", "1a", 0.828, 0.6223, 0.1282], ["O", "1a", 0.0061, 0.7792, 0.1011], ["O", "1a", 0.1035, 0.7622, 0.6283], ["O", "1a", 0.1306, 0.2538, 0.984], ["O", "1a", 0.1342, 0.9282, 0.8952], ["O", "1a", 0.1441, 0.423, 0.7549], ["O", "1a", 0.2643, 0.6125, 0.0729], ["O", "1a", 0.2741, 0.1302, 0.725], ["O", "1a", 0.3282, 0.5982, 0.6006], ["O", "1a", 0.3376, 0.1151, 0.2536], ["O", "1a", 0.4594, 0.3057, 0.572], ["O", "1a", 0.469, 0.8057, 0.4359], ["O", "1a", 0.4728, 0.4744, 0.3438], ["O", "1a", 0.5052, 0.9675, 0.7103], ["O", "1a", 0.5948, 0.9511, 0.22], ["O", "1a", 0.635, 0.4706, 0.9319], ["O", "1a", 0.6583, 0.1869, 0.0616], ["O", "1a", 0.7222, 0.8125, 0.77], ["O", "1a", 0.7319, 0.3635, 0.483], ["O", "1a", 0.7364, 0.7029, 0.2038], ["O", "1a", 0.8692, 0.3647, 0.8396], ["O", "1a", 0.8696, 0.0231, 0.1267], ["O", "1a", 0.8774, 0.9087, 0.5595], ["O", "1a", 0.9541, 0.5513, 0.2674], ["O", "1a", 0.9676, 0.2593, 0.3949]], "relaxed_in": "r²SCAN+U (U = 1.7 eV on Mn and 2.5 eV on Fe)", "starting_structure": "a calculated one from the Materials Project"}, "ground_state": {"method": "r²SCAN+U", "program": "dft", "energy_above_hull_meV_per_atom": 75, "band_gap_eV": 0.45, "magnetic_order": "ferrimagnetic"}, "notes_on_the_results": {"notes": ["Both edges belong to the majority spin.", "The remaining notes are on the crystal's structure and ground state.", "The crystal's relaxation began in space group R3 with 36 atoms in the primitive cell, and didn't keep that symmetry."]}, "run_times": {"this_property": ["HSE06 single point with band energies (36 atoms, 3×3×3 k-mesh, bands at 8 k-points, spin-polarised): 1.9 min on 32 vCPUs (AMD EPYC)."]}}